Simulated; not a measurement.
{"formula": "ZnTe2O5", "space_group": "Pbcn", "property": "spin–orbit splittings at the band edges", "method": {"name": "r²SCAN with spin–orbit coupling", "program": "dft", "known_error": "In our tests on 11 semiconductors with no atom heavier than tellurium, r²SCAN's split-off energies were typically 5% under the measured ones (in Carrier and Wei, arXiv:cond-mat/0403409), while its gaps are usually too narrow, and its spin splittings have had only one test against measurement (Sakano et al., arXiv:1205.3005)."}, "notes": ["The bands, and so the gap, were made self-consistent with spin–orbit coupling, with no atom moved.", "The crystal has an inversion, which with time reversal keeps every level twofold, so no band's spins are split.", "The remaining notes are on the crystal's structure and ground state.", "The gap in r²SCAN is typically 20 to 30% too narrow, by our tests."], "caution": "The crystal's structure or ground state is in some doubt; see the notes after the results.", "structure": {"cell": {"a": 7.275, "b": 10.751, "c": 5.993}, "sites": [["Zn", "4c", 0, 0.0569, 0.25], ["Te", "8d", 0.1337, 0.3456, 0.0086], ["O", "4c", 0, 0.4377, 0.25], ["O", "8d", 0.1486, 0.0648, 0.5468], ["O", "8d", 0.193, 0.2073, 0.1849]], "relaxed_in": "r²SCAN", "starting_structure": "a calculated one from the Alexandria database"}, "values": {"r²SCAN_gap_without_the_coupling_eV": 2.72, "r²SCAN_gap_with_the_coupling_eV": 2.67, "valence_top_at": "Γ", "conduction_bottom_at": "Γ", "valence_spin_splitting_meV": 0, "valence_spin_splitting_coefficient_α_eV_Å": 0, "conduction_spin_splitting_meV": 0, "conduction_spin_splitting_coefficient_α_eV_Å": 0}, "ground_state": {"method": "r²SCAN", "program": "dft", "energy_above_hull_meV_per_atom": 25, "magnetic_order": "none"}, "notes_on_the_results": {"notes": ["Without the coupling, neither edge is a threefold level that lies clear of the other bands, so no split-off energy is given.", "The remaining notes are on the crystal's structure and ground state.", "Another structure of this formula, one from the Materials Project in space group Pnma, lies 8 meV per atom below the crystal."]}, "run_times": {"this_property": ["r²SCAN+SOC single point with band energies (32 atoms, 24 k-points, with a search for the band edges over many further k-points): 26 s on 16 vCPUs (Intel Xeon)."]}}